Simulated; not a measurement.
{"formula": "Na2PdF4", "space_group": "P2_1/c", "property": "lattice thermal conductivity", "of": {"temperature_K": 600}, "method": {"name": "the phonons' Boltzmann equation with three-phonon, four-phonon and isotope scattering, and wave-like tunnelling between branches, on forces from r²SCAN", "program": "The DFT code, phono3py 4.13 and FourPhonon 1.3, with our own scripts for the force constants", "known_error": "In our tests near 300 K, some in PBEsol, crystals that were too anharmonic for this method or had imaginary modes came out at 0.3 to 4 times the measured value."}, "notes": ["The crystal is taken as perfectly ordered, and any mixing of its elements on one kind of site, as in a solid solution, would usually lower the conductivity, and greatly if their masses differ widely.", "An element's sites are numbered in the order in which the structure lists them.", "Wavevectors q are in the reciprocal axes of the conventional cell.", "The remaining notes are on the crystal's structure and ground state.", "In our tests on compounds of Rh, Ir, Pd, Pt or Au with oxygen or a halogen, the gap in r²SCAN was typically 30 to 50% narrower than HSE06's, which may itself be too wide."], "caution": "Some of these results are doubtful; see the notes after them.", "values": {"conductivity_W_per_m_K": null}, "structure": {"cell": {"a": 3.396, "b": 5.581, "c": 9.929, "beta": 93.99}, "sites": [["Na", "4e", 0.2795, 0.0437, 0.3488], ["Pd", "2a", 0, 0, 0], ["F", "4e", 0.2153, 0.1942, 0.5738], ["F", "4e", 0.2166, 0.6796, 0.661]], "relaxed_in": "r²SCAN", "starting_structure": "a calculated one from the Materials Project"}, "ground_state": {"method": "r²SCAN", "program": "dft", "energy_above_hull_meV_per_atom": 0, "magnetic_order": "none"}, "notes_on_the_results": {"notes": ["The conductivity isn't settled, since in displacements as large as thermal motion's at 600 K the cubic forces are 34.4% of the harmonic ones, and we trust force constants of the lattice at rest only up to 30%. The fitted force constants give no imaginary phonon.", "Its phonons' widths are on average 14.1% of their frequencies, where we trust this perturbation theory only up to 8%. Without four-phonon scattering, whose calculated rates are unsure once they are so high, the mean width would be 9.3%. The solution itself came to 1.42 W/(m K), as a mean over directions. That and the figures below may be far off, and count as no values. In our tests, crystals that were too anharmonic mostly came out at 0.4 to 0.9 times their measured conductivities, but CuI at 4 times. The force constants were fitted to the forces in 100 randomly displaced supercells, with Born charges found by perturbation theory with r²SCAN.", "By direction, the solution came to 1.15 W/(m K) along a, 1.89 along b and 1.20 along c, and its principal values are 0.92, 1.46 and 1.89. The lowest lies 41° from a.", "The heat capacity is 2.97 MJ/(m³ K). In displacements as large as classical thermal motion's, the cubic forces are 34% of the harmonic ones. The strongest bonds set that figure, which says little of a loosely held atom. Over all the modes, most of which carry little heat, the phonons' widths are on average 14.1% of their frequencies, and would be 9.3% without four-phonon scattering. Four-phonon collisions make 21% of the scattering of those that carry the heat.", "Half of the heat is carried by phonons below 43 cm⁻¹, and nine tenths below 149, in a spectrum that reaches 572 and whose widest gap runs from 334 to 430. Half is carried by free paths of over 6.5 nm, in modes that hold 0.88% of the heat capacity. Half is carried by phonons that are faster than 2.1 km/s, and half by those that live longer than 2.8 ps. These medians follow whichever modes still carry the heat, so more scattering can raise them. Those figures are of the mean over directions. In the worst one, half of the heat is carried by modes that hold 0.46% of the heat capacity, and the carriers' velocities have a median component that way of 1.4 km/s, and their lifetimes a median of 3.3 ps. In the best, those are 0.79%, 1.7 km/s and 1.9 ps.", "By frequency, in steps of 25 cm⁻¹ from zero, the shares of the heat are 21, 36, 20, 7, 3, 3, 2, 2 and 1%, with 5% above 225. By branch, counted from the lowest at each wavevector, the first 6 carry 25, 26, 18, 6, 7 and 3%, and the other 36 together 16%.", "These are the 8 modes with the largest shares of the heat on this mesh of 585 wavevectors, each with its number of equivalent wavevectors, its frequency, speed and lifetime, and their joint share: branch 3 at q = (0, 1/9, 0), ×2, 34 cm⁻¹, 5.0 km/s, 9.0 ps, 3.2%; branch 1 at q = (1/13, 0, 0), ×2, 15 cm⁻¹, 2.3 km/s, 34 ps, 3.2%; branch 2 at q = (1/13, 1/9, 0), ×4, 22 cm⁻¹, 2.2 km/s, 19 ps, 2.6%; branch 3 at q = (0, 0, 1/5), ×2, 26 cm⁻¹, 4.0 km/s, 10 ps, 2.5%; branch 3 at q = (0, 1/9, 1/5), ×4, 41 cm⁻¹, 4.2 km/s, 4.3 ps, 2.0%; branch 1 at q = (0, 0, 1/5), ×2, 12 cm⁻¹, 1.9 km/s, 37 ps, 1.9%; branch 3 at q = (1/13, 0, 0), ×2, 29 cm⁻¹, 3.7 km/s, 7.9 ps, 1.9%; branch 2 at q = (0, 1/9, 1/5), ×4, 23 cm⁻¹, 2.4 km/s, 12 ps, 1.9%. The modes nearest Γ also stand for the longer waves that the mesh misses, so their shares, and those of the lowest frequencies, depend on the mesh. The four-phonon rates are sampled at random, so the lifetime and share of a mode that is scattered mostly that way can be far off.", "It would be 18% higher without four-phonon scattering, the same with one isotope of each element, and the same by relaxation times, which treat every collision as resisting the flow. Tunnelling between modes gives 38% of it, or 0.53 W/(m K), which is left out of the shares of the heat above. Our own correction for the longest sound waves, which phono3py's mesh samples poorly, gives 9% of the conductivity. In grains of 100 nm, whose walls scatter every phonon, it is 1.30 W/(m K), or 92% as much. That includes 0.54 W/(m K) of tunnelling, which was calculated again with the walls' scattering added to the modes' widths. Of the heat in those grains, tunnelling aside, half is carried below 50 cm⁻¹ and nine tenths below 167, and the lowest three branches carry 63%. With tunnelling, the conductivity within such a grain is 1.04 W/(m K) along a, 1.76 along b and 1.08 along c. Tunnelling isn't calculated again for the mean values without four-phonon scattering and with one isotope of each element, but is held at 0.53 W/(m K).", "By the fitted force constants, the lowest optical mode at Γ is 43 cm⁻¹, moving the atoms mostly along b, with 50% of its kinetic energy on Pd, 34% on F (21% on F1 and 12% on F2) and 16% on Na; and the lowest mode of the waves that double the cell, at q = (0, 0, 1/2), is 29 cm⁻¹, moving the atoms mostly along a, with 47% of its kinetic energy on Pd, 34% on F (17% on F2 and 17% on F1) and 20% on Na. Under 40 cm⁻¹ the fit can be off by tens of cm⁻¹, and can hide a weak instability. A mode can be low because its atoms are heavy, so these shares needn't show which atom is held most loosely.", "At 600 K its phonons are strongly damped. Heat then also shifts their frequencies, which is left out, and can change the value by a third or more.", "A separate calculation of its harmonic spectrum, by frozen waves, found no imaginary mode at its own wavevectors.", "The remaining notes are on the crystal's structure and ground state.", "One compound that might be among its lowest competing phases, Na₁₇Pd₁₅F₄₈ (from the Materials Project, space group P1, with 160 atoms in its primitive cell), went uncalculated, so the energy above the hull may be too low."]}, "run_times": {"this_property": ["Drawing of randomly displaced supercells: 3 s on 4 vCPUs (AMD EPYC).", "r²SCAN single point, 102 runs: from 6 s (56 atoms, 2×2×2 k-mesh) to 23 s (42 atoms, 36 k-points) on 16 vCPUs (AMD EPYC), summing to 21 min.", "r²SCAN single point, 2 runs (42 atoms, 10 k-points): 18 to 19 s each on 4 vCPUs (AMD EPYC).", "r²SCAN DFPT permittivity and Born charges with their ground state (14 atoms, 84 k-points, further k-points of its own for the field's response): 38 s on 16 vCPUs (Intel Xeon).", "phono3py and FourPhonon, phonon Boltzmann transport with three-phonon scattering and randomly sampled four-phonon processes, after a fit of force constants to given forces (14 atoms, 585 three-phonon q-points): 7.8 min on 16 vCPUs (AMD EPYC).", "Together these used 7.8 vCPU-hours."]}}